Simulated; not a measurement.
{"formula": "La4PtGa", "space_group": "P2_1/m", "property": "orbital make-up of the electronic states", "method": {"name": "r²SCAN, with Löwdin's projections of the states", "program": "our DFT code", "known_error": "In our tests on 61 crystals, our DFT code and VASP agreed within 0.05 eV on a centre and 1 point on a share nine times in ten, but another choice of orbitals often changes a share by 10 to 60% of itself, and typically moves a centre by 0.1 eV, or by 0.3 for an early metal's d and 0.7 for a metal's p."}, "notes": ["Our DFT code projects the states on free atoms' orbitals, made orthogonal by Löwdin's method, and our own script averages over energy, so counts and shares are approximate.", "A shell's centre is the mean energy of the middle 80% of its filled states, over all its element's atoms, and its marks are the means around their 10% and 90% points. Its count includes its share of the bonds, so a formally empty shell has one too.", "Energies are from the Fermi level, and states are counted down to −12 eV, or −17 for La 5d, Ga 4s and Ga 4p. A shell may have gaps between its marks, so its centre is a mean and needn't be a level. Weight in a distant band can pull a mark far out, and the centre too.", "Densities of states are of both spins, and are converged to about 5%, except beside narrow peaks and in dips. Those at the Fermi level are averaged over about 0.1 eV, so beside a steep edge they take in its tail.", "The rest of the states lies in shells that aren't named, such as most elements' outer s, or in no orbital, as between the atoms. Most metals' empty p shells aren't projected on, so their neighbours' counts and shares take in part of that weight.", "The d shell of La is wide enough to take in part of the neighbours' states, so its weight in the filled states and at the Fermi level can be too high.", "The f shell of La is empty in the free atom, so its count is mixed in from other states, and its weight in the filled states and at the Fermi level depends much on the projection.", "These states are calculated without spin–orbit coupling, which would split Pt 5d."], "caution": "The crystal's structure or ground state is in some doubt; see the notes after the results.", "structure": {"cell": {"a": 6.615, "b": 7.15, "c": 8.47, "beta": 109.15}, "sites": [["La", "2e", 0.0646, 0.25, 0.4078], ["La", "2e", 0.0833, 0.25, 0.8782], ["La", "4f", 0.4896, 0.0028, 0.2639], ["Pt", "2e", 0.7298, 0.25, 0.5584], ["Ga", "2e", 0.7167, 0.25, 0.0548]], "relaxed_in": "r²SCAN", "starting_structure": "a calculated one from the Alexandria database"}, "values": {"filled_shells": {"La 5d": {"electrons_per_atom": 2.1, "centre_eV": -1.52, "lower_mark_eV": -4.3, "upper_mark_eV": -0.2}, "La 4f": {"electrons_per_atom": 0.1, "centre_eV": -1.48, "lower_mark_eV": -3.8, "upper_mark_eV": -0.2}, "Pt 5d": {"electrons_per_atom": 8.8, "centre_eV": -3.68, "lower_mark_eV": -4.0, "upper_mark_eV": -3.4}, "Ga 4s": {"electrons_per_atom": 1.3, "centre_eV": -5.76, "lower_mark_eV": -6.1, "upper_mark_eV": -4.1}, "Ga 4p": {"electrons_per_atom": 2.2, "centre_eV": -1.12, "lower_mark_eV": -2.1, "upper_mark_eV": -0.3}}, "states_at_the_fermi_level_per_eV_per_atom": 0.95, "mean_states_per_eV_per_atom_in_ranges_from_the_fermi_level": {"−1.5 to 0 eV": 0.95, "−0.3 to 0 eV": 0.89, "0 to 0.3 eV": 1.07, "0 to 1.5 eV": 1.35}, "shares_at_the_fermi_level_percent": {"La 5d": 67, "Ga 4p": 11, "La 4f": 7, "Pt 5d": 3, "Ga 4s": 1, "the rest": 11}, "states_at_the_fermi_level_per_eV_per_atom_of_its_element": {"La 5d": 0.95, "La 4f": 0.1, "Pt 5d": 0.17, "Ga 4s": 0.035, "Ga 4p": 0.65}}, "ground_state": {"method": "r²SCAN", "program": "our DFT code", "energy_above_hull_meV_per_atom": 77, "magnetic_order": "ferromagnetic", "kind_of_order_is_decided_in_this_method": false}, "notes_on_the_results": {"notes": ["Within 1.5 eV of the Fermi level the density of states, per eV and atom and averaged over about 0.1 eV, is highest (1.67) at +1.05 eV. Within 1.5 eV of the Fermi level it is lowest (0.71) at −1.20 eV.", "The remaining notes are on the crystal's structure and ground state.", "The magnetic order is undecided, since a rougher run with opposed spins, which are slight within the atomic spheres, ended near or below parallel spins and wasn't followed up. DFT often gives a metal weak moments that the real one lacks, so this one's may not be real."]}, "run_times": {"this_property": ["Our DFT code, r²SCAN single point with density of states (12 atoms, 150 k-points, 792-point k-mesh for the density of states, spin-polarised): 2.6 min on 16 vCPUs (AMD EPYC)."]}}